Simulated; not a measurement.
{"formula": "PdZr2S4", "space_group": "Fd-3m", "property": "electric field gradients and quadrupole couplings", "method": {"name": "r²SCAN", "program": "dft", "known_error": "In our tests on 74 crystals, 83 quadrupole couplings of various elements lay typically 10% from the measured ones, and within 25% four times in five, though small ones can be far off."}, "notes": ["The gradients are for atoms at rest. Vzz is the tensor's principal value of largest size. A coupling is the size of eQVzz/h, for the isotope's tabulated quadrupole moment Q (Stone, IAEA, INDC(NDS)-0833, 2021)."], "caution": "Some of these results are doubtful; see the notes after them.", "structure": {"origin_choice": 2, "cell": {"a": 10.544}, "sites": [["Pd", "8a", 0.125, 0.125, 0.125], ["Zr", "16d", 0.5, 0.5, 0.5], ["S", "32e", 0.2552, 0.2552, 0.2552]], "relaxed_in": "r²SCAN", "starting_structure": "a calculated one from the Alexandria database"}, "values": {"sites": {"Pd": {"Vzz_1e21_V_per_m2": 0.0}, "Zr": {"Vzz_1e21_V_per_m2": -0.5, "asymmetry": 0.0, "isotope": "91Zr", "quadrupole_coupling_size_MHz": 2.14, "highest_NQR_line_MHz": 0.643}, "S": {"Vzz_1e21_V_per_m2": 2.41, "asymmetry": 0.0, "Vzz_axis": "along ⟨111⟩ (towards a neighbouring Pd)", "isotope": "33S", "quadrupole_coupling_size_MHz": 4.04, "highest_NQR_line_MHz": 2.02}}}, "ground_state": {"method": "r²SCAN", "program": "dft", "energy_above_hull_meV_per_atom": 49, "magnetic_order": "none"}, "notes_on_the_results": {"notes": ["Among the atoms of S, Vzz lies along 4 different directions.", "By Löwdin's projections, S's p orbital along the axis of Vzz holds 1.54 electrons, and the two across it 1.56 each on average. These counts move charge from anions to cations, so they compare only between sites with like neighbours, and to about 0.03 electron. In our tests an imbalance of under 0.2 electron followed the gradient poorly.", "At Zr, a coarser mesh of k-points may change the gradient by up to a quarter, or by 0.04 × 10²¹ V/m² where it is small.", "The remaining notes are on the crystal's structure and ground state.", "Another structure of this formula, one built by analogy with a form of NiZr₂S₄, in space group Cm, lies 33 meV per atom below the crystal.", "The ground state's bands, in r²SCAN, touch or overlap only slightly, and that functional can close a real gap."]}, "run_times": {"this_property": ["r²SCAN single point with electric field gradients, 2 runs (14 atoms): 25 s (7×7×7 k-mesh) and 32 s (9×9×9 k-mesh) on 4 vCPUs (Intel Xeon).", "r²SCAN single point (14 atoms, 7×7×7 k-mesh): 11 s on 4 vCPUs (AMD EPYC).", "Together these used 4.5 vCPU-minutes."]}}